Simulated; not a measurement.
{"formula": "Cu2MnIn", "space_group": "Fm-3m", "property": "shifts of the vibrations at Γ with pressure", "method": {"name": "harmonic modes at Γ, from force constants by displacements in r²SCAN, in cells with 2% less and more volume, with the shape and atoms relaxed, in the same magnetic order", "program": "The DFT code, with our own scripts for the modes and their slopes", "known_error": "In our only test on a metal, Sb, the slope was nearly twice the measured one, while in 14 insulators without moments, half of 62 measured slopes, all under 10 cm⁻¹ per GPa, were met within 0.4."}, "notes": ["A Grüneisen parameter is −d ln ν/d ln V, and a slope is that times the frequency over the bulk modulus, both at zero pressure and 0 K.", "In our tests, two codes' Grüneisen parameters differed by up to 0.15 for lines above 170 cm⁻¹, and mostly by up to 0.4 for those from 90 to 150, and none under 90 was compared. For a line near 90 cm⁻¹ that pressure softens fast, they were −5.9 and −4.4.", "In our tests on 20 non-magnetic metals in r²SCAN, 1.5 times the k-points along each axis changed the highest line's Grüneisen parameter by 3% or less in 18, and by 10 and 14% in the other two.", "The k-points can move a metal's low modes far: in our tests a denser mesh raised one by half in one metal, and made a large imaginary one real in another.", "The remaining notes are on the crystal's structure and ground state.", "r²SCAN can give a metal moments that are too large, or that the real one lacks, and can choose the wrong order."], "caution": "Some of these results are doubtful; see the notes after them.", "values": {"highest_mode_slope_cm-1_per_GPa": 3.8, "highest_mode_gruneisen_parameter": 2.17, "least_gruneisen_parameter_of_modes_from_50_cm-1": 2.0, "modes": [{"frequency_cm-1": 130, "symmetry": "T2g", "allowed_in": "Raman", "gruneisen_parameter": 3.0, "slope_cm-1_per_GPa": 3.4, "kinetic_energy_and_motion": "Cu 100%"}, {"frequency_cm-1": 168, "symmetry": "T1u", "allowed_in": "infrared", "gruneisen_parameter": 2.0, "slope_cm-1_per_GPa": 3.0, "kinetic_energy_and_motion": "In 53%, Mn 39%"}, {"frequency_cm-1": 194, "symmetry": "T1u", "allowed_in": "infrared", "gruneisen_parameter": 2.17, "slope_cm-1_per_GPa": 3.8, "kinetic_energy_and_motion": "Cu 49%, Mn 43%"}], "bulk_modulus_GPa": 112}, "structure": {"cell": {"a": 6.171}, "sites": [["Cu", "8c", 0.25, 0.25, 0.25], ["Mn", "4a", 0, 0, 0], ["In", "4b", 0.5, 0.5, 0.5]], "relaxed_in": "r²SCAN", "starting_structure": "a measured one from the Crystallography Open Database"}, "ground_state": {"method": "r²SCAN", "program": "dft", "energy_above_hull_meV_per_atom": 25, "magnetic_order": "ferromagnetic"}, "notes_on_the_results": {"notes": ["If it's really a metal, free electrons largely hide the infrared lines.", "A separate calculation of its harmonic spectrum, by frozen waves, found no imaginary mode at its own wavevectors."]}, "run_times": {"this_property": ["r²SCAN relaxation in a fixed cell, 3 runs (4 atoms, 15×15×15 k-mesh, spin-polarised, 1 step): 8 to 9 s each on 16 vCPUs (AMD EPYC), summing to 26 s.", "r²SCAN finite-difference Γ-point phonons with their ground state, 3 runs (4 atoms, 15×15×15 k-mesh, spin-polarised): 69 to 96 s each on 16 vCPUs (AMD EPYC), summing to 4.3 min.", "Together these used 76 vCPU-minutes."]}}